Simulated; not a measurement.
{"formula": "Sn2IF3", "space_group": "Cmcm", "property": "Mössbauer parameters", "of": {"nucleus": "119Sn"}, "method": {"name": "r²SCAN", "program": "dft", "known_error": "In our tests its isomer shifts missed 27 measured ones by 0.12 mm/s on average, and its splittings were typically a quarter off, and too large for tin(II)."}, "notes": ["The parameters are for atoms at rest. Velocities are for the γ ray of 23.87 keV. The splitting has the sign of eQVzz, for the excited level's tabulated quadrupole moment Q of −132 mb (Stone, IAEA, INDC(NDS)-0833, 2021).", "The isomer shift is against CaSnO₃ or SnO₂, from the density at the nucleus by a straight line that is fitted to the measured shifts of 27 sites. How well it ranks similar crystals hasn't been tested.", "Spin–orbit coupling is left out, which can move the gradients at and beside Sn and I. In our tests it moved some heavy elements' by next to nothing, and Bi's in Bi₂Se₃ by over half.", "The remaining notes are on the crystal's structure and ground state.", "The gap of a halide in r²SCAN is typically 25 to 35% too narrow, by our tests.", "With spin–orbit coupling a gap in r²SCAN is usually too narrow, so it needn't be nearer the real one than the gap without."], "values": {"sites": {"Sn": {"isomer_shift_mm_per_s": 3.8, "quadrupole_splitting_mm_per_s": 1.24, "Vzz_1e21_V_per_m2": -14.8, "asymmetry": 0.25, "Vzz_axis": "at 34° to its shortest bond (to F)"}}}, "structure": {"cell": {"a": 4.311, "b": 14.168, "c": 9.055}, "sites": [["Sn", "8f", 0, 0.1416, 0.0382], ["I", "4c", 0, 0.4987, 0.25], ["F", "4c", 0, 0.2077, 0.25], ["F", "8f", 0, 0.2902, 0.5399]], "relaxed_in": "r²SCAN", "starting_structure": "a calculated one from the Materials Project"}, "ground_state": {"method": "r²SCAN", "program": "dft", "energy_above_hull_meV_per_atom": 0, "magnetic_order": "none"}, "notes_on_the_results": {"notes": ["By Löwdin's projections, Sn's valence shell holds 1.84 s and 1.18 p electrons, of which the p orbital along the axis of Vzz holds 0.48 electrons, and the two across it 0.35 each on average. These counts move charge from anions to cations, so they compare only between sites with like neighbours, and to about 0.03 electron. In our tests an imbalance of under 0.2 electron followed the gradient poorly. In a few test crystals an s electron was worth about +3.6 mm/s of shift, and a p electron −0.4."]}, "run_times": {"this_property": ["r²SCAN single point with electric field gradients (12 atoms, 144 k-points): 12 s on 4 vCPUs (AMD EPYC).", "r²SCAN single point (12 atoms, 144 k-points): 14 s on 4 vCPUs (AMD EPYC).", "Together these used 1.7 vCPU-minutes."]}}